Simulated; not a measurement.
{"formula": "MgMnCrS4", "space_group": "C2/c", "property": "effective masses", "method": {"name": "r²SCAN without spin–orbit coupling or phonons, as the bare bands' conductivity masses, averaged over each edge's carriers at 300 K", "program": "The DFT code and BoltzTraP2 26.3.1", "known_error": "We have no test on magnets, whose masses depend strongly on the functional."}, "notes": ["A carrier's mass is the harmonic mean over directions.", "The distance to the next band is the least at one k-point, among the states within 0.1 eV of the edge.", "The moments are held in their order, which a real crystal may have lost at 300 K. Another order, even of nearly the same energy, can halve or double a heavy mass.", "Coordinates of k are in the reciprocal axes of the conventional cell.", "The remaining notes are on the crystal's structure and ground state.", "r²SCAN can choose the wrong magnetic order, or give one to a crystal that really has none."], "caution": "Some of these results are doubtful; see the notes after them.", "structure": {"cell": {"a": 9.916, "b": 10.181, "c": 7.207, "beta": 132.79}, "sites": [["Mg", "4e", 0, 0.378, 0.25], ["Mn", "4c", 0.25, 0.25, 0], ["Cr", "4a", 0, 0, 0], ["S", "8f", 0.0087, 0.2366, 0.99], ["S", "8f", 0.224, 0.0123, 0.9604]], "relaxed_in": "r²SCAN", "starting_structure": "a calculated one from the Materials Project"}, "values": {"electron_mass_mₑ": 0.43, "electron_masses_by_direction_mₑ": {"at 9° from the normal to the ab plane": 0.22, "along b": 0.75, "at 9° from a": 0.9}, "electron_density_of_states_mass_mₑ": 0.79, "effective_density_of_conduction_states_at_300_K_per_cm3": 1.8e+19, "conduction_bottom_at": "near k = (0.98, 0.04, −0.29)", "distance_to_the_next_conduction_band_of_its_spin_eV": 0.91, "hole_mass_mₑ": 1.1, "hole_masses_by_direction_mₑ": {"at 17° from the normal to the ab plane": 0.91, "along b": 1.2, "at 17° from a": 1.3}, "hole_density_of_states_mass_mₑ": 1.9, "effective_density_of_valence_states_at_300_K_per_cm3": 6.7e+19, "valence_top_at": "near k = (0.46, 0.02, −0.22)", "distance_to_the_next_valence_band_of_its_spin_eV": 0.73}, "ground_state": {"method": "r²SCAN", "program": "dft", "energy_above_hull_meV_per_atom": 46, "magnetic_order": "antiferromagnetic"}, "notes_on_the_results": {"notes": ["The gap of these bands, 0.11 eV, is well under HSE06's, 0.80, but HSE06 can overstate the gaps of such compounds, so either may be the nearer.", "The real crystal may be a metal, without these band edges.", "The remaining notes are on the crystal's structure and ground state.", "The crystal's relaxation began in space group Imma with 14 atoms in the primitive cell, and didn't keep that symmetry.", "Against the structure on which the magnetic orders were first compared, the lowest one's relaxation strains the crystal by up to 4.0% and shifts atoms by up to 0.11 Å.", "Calculated moments can open a gap as narrow as this crystal's in one that is really a metal, as r²SCAN's do in TaSe₂, though a real gap may also be wider."]}, "run_times": {"this_property": ["r²SCAN single point with band energies, 6 runs (14 atoms, 144 k-points, spin-polarised): from 16 s (bands at 2 k-points) to 62 s (bands at 320 k-points) on 16 vCPUs (AMD EPYC), summing to 3.7 min.", "BoltzTraP2, band interpolation and Boltzmann transport (14 atoms, 4 bands, 611 irreducible k-points): 8 s on 4 vCPUs (AMD EPYC).", "Together these used 60 vCPU-minutes."]}}